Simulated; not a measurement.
{"formula": "Ta4Au2CN", "space_group": "P-3m1", "property": "relaxed structure and formation energy", "method": {"name": "r²SCAN", "program": "our DFT code", "known_error": "On alloys and other crystals with few anions or none in our tests, it missed measured formation enthalpies by 0.05 eV per atom and volumes by 1.5% on average. Its competing phases and elements may have used any of our builds. Put on one zero, their energies agreed within 0.13 meV per atom in nine of ten, but about one magnetic run in fifty ended in another state."}, "notes": ["A learned potential took the relaxation's first steps, and DFT finished it. No distortion of lower symmetry was looked for, except any that an order of spins or orbitals brings, so the crystal may be unstable against one.", "The values with spin–orbit coupling rest on a further run, with no atom moved. All the others leave it out. In our tests on six compounds, our DFT code and VASP differed by 0.01 eV per atom on average in the coupling's effect on the formation energy.", "The hull is built from a list of measured and predicted phases of these elements, in the same method. Most of those were relaxed by a learned potential and then loosely by DFT, which in a few left the potential's cell as it was.", "In our tests the cohesive energies of 22 transition metals missed by 0.4 eV per atom on average, and a compound carries its elements' errors in proportion.", "The states at the Fermi level are averaged over about 0.1 eV.", "A label such as Ta1 counts that element's sites, in the structure's order.", "The formation energy is relative to bcc Ta, fcc Au, graphite and N₂ molecules.", "Our list of phases has no other structure of this formula, so none was compared."], "values": {"formation_energy_eV_per_atom": -0.551, "energy_above_hull_meV_per_atom": 103, "cohesive_energy_eV_per_atom": 6.94, "band_gap_eV": 0.0, "states_at_fermi_level_per_eV_per_atom": 0.43, "unenhanced_sommerfeld_coefficient_mJ_per_K2_per_mol_of_atoms": 1.01, "density_g_per_cm3": 16.23, "volume_Å3_per_atom": 14.62, "magnetic_order": "none", "formation_energy_with_spin_orbit_eV_per_atom": -0.564, "band_gap_with_spin_orbit_eV": 0.0, "states_at_fermi_level_with_spin_orbit_per_eV_per_atom": 0.43, "dimensions_of_bonding": 3, "is_polar": false, "nearest_neighbours_Å": {"Ta–N": 2.15, "Ta–C": 2.17, "Ta–Au": 2.87}, "neighbours": {"Ta1": "3 C at 2.17 Å, 3 Au at 2.89 Å and 9 Ta (3 at 2.99 and 6 at 3.15 Å)", "Ta2": "3 N at 2.15 Å, 3 Au at 2.87 Å and 9 Ta (3 at 2.93 and 6 at 3.15 Å)", "Au": "6 Ta (3 at 2.87 and 3 at 2.89 Å) and 6 Au at 3.15 Å [anticuboctahedron]", "C": "6 Ta at 2.17 Å [CTa₆ octahedron]", "N": "6 Ta at 2.15 Å [NTa₆ octahedron, angles 86 to 94°]"}, "lowest_mixture_of_other_formulas": [{"formula": "Ta6CN2", "space_group": "P312", "share_of_atoms": 0.562, "formation_energy_eV_per_atom": -0.93, "structure_is_from": "our own calculations"}, {"formula": "Au", "share_of_atoms": 0.25}, {"formula": "Ta2C", "space_group": "P-3m1", "share_of_atoms": 0.188, "formation_energy_eV_per_atom": -0.698, "structure_is_from": "the Materials Project"}], "energy_above_that_mixture_meV_per_atom": 103}, "structure": {"cell": {"a": 3.15, "c": 13.613}, "sites": [["Ta", "2d", "1/3", "2/3", 0.0874], ["Ta", "2d", "1/3", "2/3", 0.4156], ["Au", "2d", "1/3", "2/3", 0.7473], ["C", "1a", 0, 0, 0], ["N", "1b", 0, 0, 0.5]], "relaxed_in": "r²SCAN", "before_relaxation": {"source": "a calculated one from the Open Quantum Materials Database", "space_group": "P-3m1", "cell": {"a": 3.16, "c": 13.746}, "sites": [["Ta", "2d", "1/3", "2/3", 0.0873], ["Ta", "2d", "1/3", "2/3", 0.4155], ["Au", "2d", "1/3", "2/3", 0.7475], ["C", "1a", 0, 0, 0], ["N", "1b", 0, 0, 0.5]]}}, "notes_on_the_results": {"notes": ["Through its 3 C, Ta1 shares edges with 3 Ta, and corners with 9 Ta (Ta–C–Ta 93 to 180°). Through its 3 N, Ta2 shares edges with 3 Ta, and corners with 9 Ta (Ta–N–Ta 94 to 180°). That count leaves out Au.", "No lower state came from starting with parallel spins."]}, "run_times": {"relaxation_and_ground_state": ["The learned potential PET-MAD, first guess at the structure, which DFT may not use (8 atoms): 15 s on 4 vCPUs (AMD EPYC).", "Our DFT code, r²SCAN single point, 5 runs (8 atoms): from 6 s (288 k-points, light settings) to 16 s (972 k-points) on 4 vCPUs (AMD EPYC), summing to 55 s.", "Our DFT code, r²SCAN relaxation (8 atoms, 432 k-points, 7 steps): 10 s on 16 vCPUs (AMD EPYC).", "Our DFT code, r²SCAN single point with band energies (8 atoms, 441 k-points, bands at 192 k-points): 27 s on 4 vCPUs (AMD EPYC).", "Our DFT code, r²SCAN single point with density of states (8 atoms, 225 k-points, 1,800-point k-mesh for the density of states): 16 s on 4 vCPUs (AMD EPYC).", "Our DFT code, r²SCAN+SOC single point with density of states (8 atoms, 225 k-points, 1,800-point k-mesh for the density of states): 19 s on 16 vCPUs (AMD EPYC).", "Together these used 15 vCPU-minutes."]}}